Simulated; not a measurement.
{"formula": "LuTaO4", "space_group": "C2/c", "property": "infrared spectrum", "method": {"name": "r²SCAN, from the harmonic vibrations at Γ and the Born charges", "program": "dft", "known_error": "In our tests of r²SCAN on 200 measured infrared and Raman lines of 41 crystals, half of the frequencies were within 1.6% and nine in ten within 7%, soft ones worst, but no intensity was compared with a measurement."}, "notes": ["By symmetry, the optical modes are 8Ag + 10Bg, seen in Raman spectra alone; and 7Au + 8Bu, seen in infrared spectra alone.", "The lines are at their harmonic, transverse frequencies. Stability away from Γ wasn't calculated. Only some are described one by one, mostly the strongest. Intensities are areas, averaged over directions and for a mole of the formula as it's written. A relative one has the largest as 100, and is null where symmetry forbids the line. Brackets give the direction of the field that is absorbed. Only the main shares of the kinetic energy are given. A line with no motion named may still stretch bonds.", "The values leave out spin–orbit coupling.", "The remaining notes are on the crystal's structure and ground state.", "In a wide-gap oxide of Ti, V, Nb, Ta, Mo or W, the gap in r²SCAN is typically 0 to 15% below the measured edge of absorption, by our tests."], "caution": "Some of these results are doubtful; see the notes after them.", "values": {"infrared_active_lines": 15, "strongest_line_cm-1": 547, "its_intensity_km_per_mol": 1263, "total_intensity_km_per_mol": 5756, "highest_polar_longitudinal_frequency_cm-1": 832, "lines": [{"frequency_cm-1": 103, "symmetry": "Ag", "relative_intensity": null, "raman_active": true, "kinetic_energy": "Ta 46%, Lu 45%"}, {"frequency_cm-1": 165, "symmetry": "Bu (⊥ b)", "relative_intensity": 37, "raman_active": false, "kinetic_energy": "O 71%, Lu 26%"}, {"frequency_cm-1": 172, "symmetry": "Bu (⊥ b)", "relative_intensity": 43, "raman_active": false, "kinetic_energy": "O 53%, Lu 26%, Ta 22%"}, {"frequency_cm-1": 254, "symmetry": "Au (∥ b)", "relative_intensity": 37, "raman_active": false, "kinetic_energy": "O 92%", "motion": "bends TaO₄ groups"}, {"frequency_cm-1": 342, "symmetry": "Bu (⊥ b)", "relative_intensity": 31, "raman_active": false, "kinetic_energy": "O 96%", "motion": "turns TaO₄ groups"}, {"frequency_cm-1": 440, "symmetry": "Au (∥ b)", "relative_intensity": 36, "raman_active": false, "kinetic_energy": "O 94%", "motion": "bends TaO₄ groups"}, {"frequency_cm-1": 547, "symmetry": "Bu (⊥ b)", "relative_intensity": 100, "raman_active": false, "kinetic_energy": "O 86%", "motion": "stretches Ta–O antisymmetrically"}, {"frequency_cm-1": 646, "symmetry": "Au (∥ b)", "relative_intensity": 41, "raman_active": false, "kinetic_energy": "O 97%", "motion": "stretches Ta–O antisymmetrically"}, {"frequency_cm-1": 663, "symmetry": "Bu (⊥ b)", "relative_intensity": 86, "raman_active": false, "kinetic_energy": "O 92%", "motion": "stretches Ta–O antisymmetrically"}, {"frequency_cm-1": 824, "symmetry": "Ag", "relative_intensity": null, "raman_active": true, "kinetic_energy": "O 98%", "motion": "stretches Ta–O"}], "all_absorbing_lines_cm-1": [127, 157, 165, 172, 182, 254, 293, 342, 398, 440, 547, 554, 646, 663, 803], "their_relative_intensities": [1, 1, 37, 43, 6, 37, 9, 31, 17, 36, 100, 4, 41, 86, 8]}, "structure": {"cell": {"a": 6.919, "b": 10.831, "c": 5.025, "beta": 131.05}, "sites": [["Lu", "4e", 0, 0.1314, 0.25], ["Ta", "4e", 0, 0.6033, 0.25], ["O", "8f", 0.1612, 0.2888, 0.6608], ["O", "8f", 0.246, 0.4684, 0.2173]], "relaxed_in": "r²SCAN", "starting_structure": "a calculated one from the Materials Project"}, "ground_state": {"method": "r²SCAN", "program": "dft", "energy_above_hull_meV_per_atom": 0, "magnetic_order": "none"}, "notes_on_the_results": {"notes": ["The second strongest line, at 663 cm⁻¹, is 86% as strong as the strongest, so a small error could make them change places.", "The Born charges, as means over directions and each element's atoms, are 4.12 for Lu, 5.58 for Ta and −2.42 for O."]}, "run_times": {"this_property": ["r²SCAN DFPT Γ-point phonons, permittivity and Born charges with their ground state (12 atoms, 75 k-points, 144-point k-mesh for the field's response in a reduced basis): 2.2 min on 16 vCPUs (AMD EPYC)."]}}